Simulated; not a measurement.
{"formula": "Ni2IrAu", "space_group": "P4/mmm", "property": "relaxed structure and formation energy", "method": {"name": "r²SCAN", "program": "our DFT code", "known_error": "On magnetic metals in our tests, it missed measured formation enthalpies by 0.08 eV per atom and volumes by 2% on average. Its competing phases and elements may have used any of our builds. Put on one zero, their energies agreed within 0.13 meV per atom in nine of ten, but about one magnetic run in fifty ended in another state."}, "notes": ["A learned potential took the relaxation's first steps, and DFT finished it. No distortion of lower symmetry was looked for, except any that an order of spins or orbitals brings, so the crystal may be unstable against one.", "The values with spin–orbit coupling rest on a further run, with no atom moved and the spins started along c. All the others leave it out. In our tests on six compounds, our DFT code and VASP differed by 0.01 eV per atom on average in the coupling's effect on the formation energy.", "The hull is built from a list of measured and predicted phases of these elements, in the same method. Most of those were relaxed by a learned potential and then loosely by DFT, which in a few left the potential's cell as it was.", "In our tests the cohesive energies of 22 transition metals missed by 0.4 eV per atom on average, and a compound carries its elements' errors in proportion.", "The states at the Fermi level are averaged over about 0.1 eV.", "The formation energy is relative to ferromagnetic fcc Ni, fcc Ir and fcc Au.", "Our list of phases has no other structure of this formula, so none was compared.", "r²SCAN can give a metal moments that are too large, or that the real one lacks, and can choose the wrong order."], "caution": "Some of these results are doubtful; see the notes after them.", "values": {"formation_energy_eV_per_atom": 0.078, "energy_above_hull_meV_per_atom": 88, "cohesive_energy_eV_per_atom": 4.89, "band_gap_eV": 0.0, "states_at_fermi_level_per_eV_per_atom": 0.92, "unenhanced_sommerfeld_coefficient_mJ_per_K2_per_mol_of_atoms": 2.16, "density_g_per_cm3": 15.81, "volume_Å3_per_atom": 13.3, "magnetic_order": "antiferromagnetic", "kind_of_order_is_decided_in_this_method": false, "net_moment_μB_per_formula_unit": 0.0, "formation_energy_with_spin_orbit_eV_per_atom": 0.058, "band_gap_with_spin_orbit_eV": 0.0, "states_at_fermi_level_with_spin_orbit_per_eV_per_atom": 0.95, "dimensions_of_bonding": 3, "is_polar": false, "nearest_neighbours_Å": {"Ni–Ir": 2.56, "Au–Au": 2.71}, "neighbours": {"Ni": "4 Ir at 2.56 Å, 4 Ni at 2.71 Å and 4 Au at 2.71 Å [cuboctahedron]", "Ir": "8 Ni at 2.56 Å and 4 Ir at 2.71 Å [cuboctahedron]", "Au": "4 Au at 2.71 Å and 8 Ni at 2.71 Å [cuboctahedron]"}, "shortest_distances_of_other_pairs_Å": {"Ir–Au": 3.62}, "lowest_mixture_of_other_formulas": [{"formula": "NiIr", "space_group": "I4_1/amd", "share_of_atoms": 0.5, "formation_energy_eV_per_atom": -0.021, "structure_is_from": "Alexandria"}, {"formula": "Au", "share_of_atoms": 0.25}, {"formula": "Ni", "share_of_atoms": 0.25}], "energy_above_that_mixture_meV_per_atom": 88}, "structure": {"cell": {"a": 2.71, "c": 7.242}, "sites": [["Ni", "2g", 0, 0, 0.2345], ["Ir", "1c", 0.5, 0.5, 0], ["Au", "1d", 0.5, 0.5, 0.5]], "relaxed_in": "r²SCAN", "before_relaxation": {"source": "a calculated one from the Alexandria database", "space_group": "P4/mmm", "cell": {"a": 2.734, "c": 7.293}, "sites": [["Ni", "2g", 0, 0, 0.2328], ["Ir", "1c", 0.5, 0.5, 0], ["Au", "1d", 0.5, 0.5, 0.5]]}}, "notes_on_the_results": {"notes": ["The magnetic order is undecided, since the lowest states are too close to rank with confidence."]}, "run_times": {"relaxation_and_ground_state": ["The learned potential PET-OMat, first guess at the structure, which DFT may not use (4 atoms): 10 s on 4 vCPUs (AMD EPYC).", "Our DFT code, r²SCAN single point, 13 runs: from 7 s (4 atoms, 196 k-points, spin-polarised) to 40 s (8 atoms, 400 k-points, spin-polarised, light settings) on 4 vCPUs, summing to 3.7 min.", "Our DFT code, r²SCAN single point, 2 runs (spin-polarised): 21 s (8 atoms, 1,944 k-points) and 29 s (16 atoms, 216 k-points, light settings) on 16 vCPUs (AMD EPYC).", "Our DFT code, r²SCAN relaxation (4 atoms, 726 k-points, spin-polarised, 5 steps): 18 s on 4 vCPUs (AMD EPYC).", "Our DFT code, r²SCAN relaxation (4 atoms, 3,888 k-points, spin-polarised, 5 steps): 21 s on 16 vCPUs (AMD EPYC).", "Our DFT code, r²SCAN single point (8 atoms, 400 k-points, spin-polarised, light settings): 3.3 min on 4 vCPUs (Intel Xeon).", "Our DFT code, r²SCAN single point, 2 runs (8 atoms, 400 k-points, spin-polarised, light settings): 18 to 29 s each on 16 vCPUs (AMD EPYC).", "Our DFT code, r²SCAN single point with band energies (8 atoms, 1,944 k-points, bands at 213 k-points, spin-polarised): 26 s on 16 vCPUs (AMD EPYC).", "Our DFT code, r²SCAN single point with density of states (8 atoms, 162 k-points, 1,296-point k-mesh for the density of states, spin-polarised): 31 s on 4 vCPUs (Intel Xeon).", "Our DFT code, r²SCAN+SOC single point with density of states (8 atoms, 162 k-points, 1,296-point k-mesh for the density of states): 31 s on 16 vCPUs (AMD EPYC).", "Together these used 79 vCPU-minutes."]}}